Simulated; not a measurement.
{"formula": "Ag8In2Ga", "space_group": "C2/m", "property": "Bader charges", "method": {"name": "r²SCAN, with Bader's analysis of the density", "program": "our DFT code", "known_error": "In our tests on over 100 crystals, our DFT code's and VASP's mean charges of an element differed by 0.01 e in the median, and by about 0.3 e at most, in perchlorates, where our DFT code's match a calculation with all the electrons."}, "notes": ["Sites are numbered by element in the order of the structure's list, and are given only where an element's atoms differ by 0.05 e or more.", "A Bader charge is not an oxidation state: in a salt it's usually smaller, and in an alloy it also counts how the atoms share the space.", "Our own script averages the atoms' charges, and gives any maximum of the density on a bond between two like atoms of a non-metal or metalloid to those atoms.", "Electrons between the atoms, as in an electride, count as an atom's unless the density has a maximum there."], "structure": {"cell": {"a": 14.991, "b": 4.206, "c": 6.52, "beta": 105.13}, "sites": [["Ag", "4i", 0.0877, 0, 0.4431], ["Ag", "4i", 0.1752, 0, 0.9134], ["Ag", "4i", 0.3635, 0, 0.8182], ["Ag", "4i", 0.4585, 0, 0.2687], ["In", "4i", 0.2794, 0, 0.3521], ["Ga", "2a", 0, 0, 0]], "relaxed_in": "r²SCAN", "starting_structure": "a calculated one from the Alexandria database"}, "values": {"mean_charges_e": {"Ag": -0.12, "In": 0.36, "Ga": 0.24}, "charges_of_unlike_sites_e": {"Ag1": -0.12, "Ag2": -0.14, "Ag3": -0.14, "Ag4": -0.08}, "mean_basin_volumes_Å3": {"Ag": 18.1, "In": 18.9, "Ga": 16.0}}, "ground_state": {"method": "r²SCAN", "program": "our DFT code", "energy_above_hull_meV_per_atom": 29, "magnetic_order": "none"}, "run_times": {"this_property": ["Our DFT code, r²SCAN single point with Bader charges (11 atoms, 450 k-points): 17 s on 16 vCPUs (AMD EPYC)."]}}